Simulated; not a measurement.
{"series": "Core levels of the products of the adsorption of C4F6 on the close-packed faces of bare metals", "what_changes": "the metal", "about": "These values are gathered from the members' own records, and the series may have further members that aren't given here. A pair of members is compared in the methods that have both. The methods disagree on it if two put it in opposite orders, each by more than any stated margin, and it's otherwise too close to tell if one is within that margin. Signs are counted likewise. A percentage is null where the mean size is within the margin. Agreement between methods doesn't show that they're right.", "quantities": [{"quantity": "F 1s binding energy from the Fermi level, in eV", "methods_and_checks": ["Plane-wave PAW DFT in VASP 6.6.1, as the difference of total energies with and without a core hole, corrected on a surface for the hole's periodic images. Each functional takes the same structure, which r²SCAN+rVV10 in our DFT code relaxed, mostly from a learned potential's proposal. Each element's binding energies are tied to one measured line, so the functionals' agreement on their size shows little, and it's their changes between members that test them. The runs have a frozen core, and on our test molecules r²SCAN's 2p shifts of Al, Si, P and S were on average 6 to 7% larger than all-electron PySCF's, by up to 0.6 eV, and some metals' were off by as large a share or more. A small shift whose initial- and final-state parts nearly cancel can be off by a larger one. A member with unlike atoms of an element gives the sort that its note names. Unless the quantity names an element, that atom can be of another element from one member to the next, as the one that binds comes first. Outside metals each face has its own zero, its vacuum level, so a change of binding energy between faces includes that of their potentials, and spectra wouldn't show it as it stands. Members can differ in their site and coverage, and their own records have the known errors."], "members": [{"member": "bare Al(111)", "note": "1s of F, bonded to Al of the surface; its sort is unchecked against measurements", "r²SCAN": 683.62, "RPBE": 683.62, "PBEsol": 683.73}, {"member": "bare Mo(110)", "note": "1s of F, bonded to 3 Mo of the surface; its sort is unchecked against measurements", "r²SCAN": 684.59, "RPBE": 684.54, "PBEsol": 684.67}, {"member": "bare Ta(110)", "note": "1s of F, bonded to 3 Ta of the surface; its sort is unchecked against measurements", "r²SCAN": 685.31, "RPBE": 685.27, "PBEsol": 685.38}, {"member": "bare W(110)", "note": "1s of F, bonded to 2 W of the surface; its sort is unchecked against measurements", "r²SCAN": 684.13, "RPBE": 684.18, "PBEsol": 684.29}], "agreement": {"margin": 0.1, "all methods": {"on_each_member's_sign": {"agree": 4, "disagree": 0}, "on_each_pair's_order": {"agree": 6, "disagree": 0}}, "RPBE against r²SCAN": {"on_each_member's_sign": {"agree": 4, "disagree": 0}, "on_each_pair's_order": {"agree": 6, "disagree": 0}, "mean_difference": -0.01, "mean_absolute_difference_as_percent_of_the_mean_size": 0.0, "mean_absolute_difference_in_changes_between_members_as_percent_of_their_mean_size": 6.1}, "PBEsol against r²SCAN": {"on_each_member's_sign": {"agree": 4, "disagree": 0}, "on_each_pair's_order": {"agree": 6, "disagree": 0}, "mean_difference": 0.105, "mean_absolute_difference_as_percent_of_the_mean_size": 0.0, "mean_absolute_difference_in_changes_between_members_as_percent_of_their_mean_size": 5.4}}}, {"quantity": "shift from free C4F6's F bonded to C, in eV", "methods_and_checks": ["Plane-wave PAW DFT in VASP 6.6.1, as the difference of total energies with and without a core hole, corrected on a surface for the hole's periodic images. Each functional takes the same structure, which r²SCAN+rVV10 in our DFT code relaxed, mostly from a learned potential's proposal. Each element's binding energies are tied to one measured line, so the functionals' agreement on their size shows little, and it's their changes between members that test them. The runs have a frozen core, and on our test molecules r²SCAN's 2p shifts of Al, Si, P and S were on average 6 to 7% larger than all-electron PySCF's, by up to 0.6 eV, and some metals' were off by as large a share or more. A small shift whose initial- and final-state parts nearly cancel can be off by a larger one. A member with unlike atoms of an element gives the sort that its note names. Unless the quantity names an element, that atom can be of another element from one member to the next, as the one that binds comes first. Outside metals each face has its own zero, its vacuum level, so a change of binding energy between faces includes that of their potentials, and spectra wouldn't show it as it stands. Members can differ in their site and coverage, and their own records have the known errors."], "members": [{"member": "bare Al(111)", "note": "1s of F, bonded to Al of the surface; counted from free C4F6's F bonded to C (the mean of 4 such atoms, at 694.78 eV in r²SCAN); its sort is unchecked against measurements", "r²SCAN": -7.09, "RPBE": -6.98, "PBEsol": -6.93}, {"member": "bare Mo(110)", "note": "1s of F, bonded to 3 Mo of the surface; counted from free C4F6's F bonded to C (the mean of 4 such atoms, at 694.78 eV in r²SCAN); its sort is unchecked against measurements", "r²SCAN": -5.56, "RPBE": -5.58, "PBEsol": -5.35}, {"member": "bare Ta(110)", "note": "1s of F, bonded to 3 Ta of the surface; counted from free C4F6's F bonded to C (the mean of 4 such atoms, at 694.78 eV in r²SCAN); its sort is unchecked against measurements", "r²SCAN": -4.58, "RPBE": -4.64, "PBEsol": -4.49}, {"member": "bare W(110)", "note": "1s of F, bonded to 2 W of the surface; counted from free C4F6's F bonded to C (the mean of 4 such atoms, at 694.78 eV in r²SCAN); its sort is unchecked against measurements", "r²SCAN": -5.73, "RPBE": -5.71, "PBEsol": -5.55}], "agreement": {"margin": 0.1, "all methods": {"on_each_member's_sign": {"agree": 4, "disagree": 0}, "on_each_pair's_order": {"agree": 6, "disagree": 0}}, "RPBE against r²SCAN": {"on_each_member's_sign": {"agree": 4, "disagree": 0}, "on_each_pair's_order": {"agree": 6, "disagree": 0}, "mean_difference": 0.0125, "mean_absolute_difference_as_percent_of_the_mean_size": 0.9, "mean_absolute_difference_in_changes_between_members_as_percent_of_their_mean_size": 7.1}, "PBEsol against r²SCAN": {"on_each_member's_sign": {"agree": 4, "disagree": 0}, "on_each_pair's_order": {"agree": 6, "disagree": 0}, "mean_difference": 0.16, "mean_absolute_difference_as_percent_of_the_mean_size": 2.8, "mean_absolute_difference_in_changes_between_members_as_percent_of_their_mean_size": 4.9}}}, {"quantity": "C 1s binding energy from the Fermi level, in eV", "methods_and_checks": ["Plane-wave PAW DFT in VASP 6.6.1, as the difference of total energies with and without a core hole, corrected on a surface for the hole's periodic images. Each functional takes the same structure, which r²SCAN+rVV10 in our DFT code relaxed, mostly from a learned potential's proposal. Each element's binding energies are tied to one measured line, so the functionals' agreement on their size shows little, and it's their changes between members that test them. The runs have a frozen core, and on our test molecules r²SCAN's 2p shifts of Al, Si, P and S were on average 6 to 7% larger than all-electron PySCF's, by up to 0.6 eV, and some metals' were off by as large a share or more. A small shift whose initial- and final-state parts nearly cancel can be off by a larger one. A member with unlike atoms of an element gives the sort that its note names. Unless the quantity names an element, that atom can be of another element from one member to the next, as the one that binds comes first. Outside metals each face has its own zero, its vacuum level, so a change of binding energy between faces includes that of their potentials, and spectra wouldn't show it as it stands. Members can differ in their site and coverage, and their own records have the known errors."], "members": [{"member": "bare Al(111)", "note": "1s of C in C4F4, bonded to C, and to 3 Al of the surface; its sort is unchecked against measurements", "r²SCAN": 282.35, "RPBE": 282.46, "PBEsol": 282.7}, {"member": "bare Mo(110)", "note": "1s of C in C4F4, bonded to 2 C, and to 3 Mo of the surface; its sort is unchecked against measurements", "r²SCAN": 283.61, "RPBE": 283.68, "PBEsol": 283.86}, {"member": "bare Ta(110)", "note": "1s of C in C4F2, bonded to C, and to 4 Ta of the surface; its sort is unchecked against measurements", "r²SCAN": 283.01, "RPBE": 283.1, "PBEsol": 283.31}, {"member": "bare W(110)", "note": "1s of C in C4F3, bonded to 2 C, and to 3 W of the surface; its sort is unchecked against measurements", "r²SCAN": 284.12, "RPBE": 284.18, "PBEsol": 284.34}]}, {"quantity": "shift from free C4F6's C bonded to 2 F and C, in eV", "methods_and_checks": ["Plane-wave PAW DFT in VASP 6.6.1, as the difference of total energies with and without a core hole, corrected on a surface for the hole's periodic images. Each functional takes the same structure, which r²SCAN+rVV10 in our DFT code relaxed, mostly from a learned potential's proposal. Each element's binding energies are tied to one measured line, so the functionals' agreement on their size shows little, and it's their changes between members that test them. The runs have a frozen core, and on our test molecules r²SCAN's 2p shifts of Al, Si, P and S were on average 6 to 7% larger than all-electron PySCF's, by up to 0.6 eV, and some metals' were off by as large a share or more. A small shift whose initial- and final-state parts nearly cancel can be off by a larger one. A member with unlike atoms of an element gives the sort that its note names. Unless the quantity names an element, that atom can be of another element from one member to the next, as the one that binds comes first. Outside metals each face has its own zero, its vacuum level, so a change of binding energy between faces includes that of their potentials, and spectra wouldn't show it as it stands. Members can differ in their site and coverage, and their own records have the known errors."], "members": [{"member": "bare Al(111)", "note": "1s of C in C4F4, bonded to C, and to 3 Al of the surface; counted from free C4F6's C bonded to 2 F and C; its sort is unchecked against measurements", "r²SCAN": -9.67, "RPBE": -9.29, "PBEsol": -9.17}, {"member": "bare Mo(110)", "note": "1s of C in C4F4, bonded to C and F, and to 3 Mo of the surface; counted from free C4F6's C bonded to 2 F and C; its sort is unchecked against measurements", "r²SCAN": -6.18, "RPBE": -5.98, "PBEsol": -5.76}, {"member": "bare Ta(110)", "note": "1s of C in C4F2, bonded to C, and to 4 Ta of the surface; counted from free C4F6's C bonded to 2 F and C; its sort is unchecked against measurements", "r²SCAN": -8.2, "RPBE": -7.96, "PBEsol": -7.77}, {"member": "bare W(110)", "note": "1s of C in C4F3, bonded to F and C, and to 3 W of the surface; counted from free C4F6's C bonded to 2 F and C; its sort is unchecked against measurements", "r²SCAN": -5.51, "RPBE": -5.35, "PBEsol": -5.17}], "agreement": {"margin": 0.1, "all methods": {"on_each_member's_sign": {"agree": 4, "disagree": 0}, "on_each_pair's_order": {"agree": 6, "disagree": 0}}, "RPBE against r²SCAN": {"on_each_member's_sign": {"agree": 4, "disagree": 0}, "on_each_pair's_order": {"agree": 6, "disagree": 0}, "mean_difference": 0.245, "mean_absolute_difference_as_percent_of_the_mean_size": 3.3, "mean_absolute_difference_in_changes_between_members_as_percent_of_their_mean_size": 4.8}, "PBEsol against r²SCAN": {"on_each_member's_sign": {"agree": 4, "disagree": 0}, "on_each_pair's_order": {"agree": 6, "disagree": 0}, "mean_difference": 0.422, "mean_absolute_difference_as_percent_of_the_mean_size": 5.7, "mean_absolute_difference_in_changes_between_members_as_percent_of_their_mean_size": 3.4}}}, {"quantity": "shift from free C4F6's C bonded to 2 C and F, in eV", "methods_and_checks": ["Plane-wave PAW DFT in VASP 6.6.1, as the difference of total energies with and without a core hole, corrected on a surface for the hole's periodic images. Each functional takes the same structure, which r²SCAN+rVV10 in our DFT code relaxed, mostly from a learned potential's proposal. Each element's binding energies are tied to one measured line, so the functionals' agreement on their size shows little, and it's their changes between members that test them. The runs have a frozen core, and on our test molecules r²SCAN's 2p shifts of Al, Si, P and S were on average 6 to 7% larger than all-electron PySCF's, by up to 0.6 eV, and some metals' were off by as large a share or more. A small shift whose initial- and final-state parts nearly cancel can be off by a larger one. A member with unlike atoms of an element gives the sort that its note names. Unless the quantity names an element, that atom can be of another element from one member to the next, as the one that binds comes first. Outside metals each face has its own zero, its vacuum level, so a change of binding energy between faces includes that of their potentials, and spectra wouldn't show it as it stands. Members can differ in their site and coverage, and their own records have the known errors."], "members": [{"member": "bare Al(111)", "note": "1s of C in C4F4, bonded to F and 2 C; the mean of 1 at -4.80 and 1 at -3.88 in r²SCAN; counted from free C4F6's C bonded to 2 C and F; its sort is unchecked against measurements", "r²SCAN": -4.34, "RPBE": -4.2, "PBEsol": -4.14}, {"member": "bare Mo(110)", "note": "1s of C in C4F4, bonded to 2 C, and to 3 Mo of the surface; counted from free C4F6's C bonded to 2 C and F; its sort is unchecked against measurements", "r²SCAN": -5.92, "RPBE": -5.72, "PBEsol": -5.5}, {"member": "bare Ta(110)", "note": "1s of C in C4F2, bonded to 2 C, and to 3 Ta of the surface; counted from free C4F6's C bonded to 2 C and F; its sort is unchecked against measurements", "r²SCAN": -5.53, "RPBE": -5.38, "PBEsol": -5.23}, {"member": "bare W(110)", "note": "1s of C in C4F3, bonded to 2 C, and to 3 W of the surface; counted from free C4F6's C bonded to 2 C and F; its sort is unchecked against measurements", "r²SCAN": -5.13, "RPBE": -4.99, "PBEsol": -4.84}], "agreement": {"margin": 0.1, "all methods": {"on_each_member's_sign": {"agree": 4, "disagree": 0}, "on_each_pair's_order": {"agree": 6, "disagree": 0}}, "RPBE against r²SCAN": {"on_each_member's_sign": {"agree": 4, "disagree": 0}, "on_each_pair's_order": {"agree": 6, "disagree": 0}, "mean_difference": 0.157, "mean_absolute_difference_as_percent_of_the_mean_size": 3.0, "mean_absolute_difference_in_changes_between_members_as_percent_of_their_mean_size": 3.7}, "PBEsol against r²SCAN": {"on_each_member's_sign": {"agree": 4, "disagree": 0}, "on_each_pair's_order": {"agree": 6, "disagree": 0}, "mean_difference": 0.302, "mean_absolute_difference_as_percent_of_the_mean_size": 5.8, "mean_absolute_difference_in_changes_between_members_as_percent_of_their_mean_size": 13.0}}}, {"quantity": "shift from the substrate's own line, of a surface atom that the species has changed, in eV", "methods_and_checks": ["Plane-wave PAW DFT in VASP 6.6.1, as the difference of total energies with and without a core hole, corrected on a surface for the hole's periodic images. Each functional takes the same structure, which r²SCAN+rVV10 in our DFT code relaxed, mostly from a learned potential's proposal. Each element's binding energies are tied to one measured line, so the functionals' agreement on their size shows little, and it's their changes between members that test them. The runs have a frozen core, and on our test molecules r²SCAN's 2p shifts of Al, Si, P and S were on average 6 to 7% larger than all-electron PySCF's, by up to 0.6 eV, and some metals' were off by as large a share or more. A small shift whose initial- and final-state parts nearly cancel can be off by a larger one. A member with unlike atoms of an element gives the sort that its note names. Unless the quantity names an element, that atom can be of another element from one member to the next, as the one that binds comes first. Outside metals each face has its own zero, its vacuum level, so a change of binding energy between faces includes that of their potentials, and spectra wouldn't show it as it stands. Members can differ in their site and coverage, and their own records have the known errors."], "members": [{"member": "bare Al(111)", "note": "2p3/2 of surface Al bonded to 6 Al, and to F of the species; its sort is unchecked against measurements", "r²SCAN": 0.2, "RPBE": 0.24, "PBEsol": 0.23}, {"member": "bare Mo(110)", "note": "3d5/2 of surface Mo bonded to 10 Mo, and to 2 F of the species; its sort is unchecked against measurements", "r²SCAN": 0.17, "RPBE": 0.14, "PBEsol": 0.15}, {"member": "bare Ta(110)", "note": "4f7/2 of surface Ta bonded to 10 Ta, and to C and F of the species; its sort is unchecked against measurements", "r²SCAN": 0.74, "RPBE": 0.69, "PBEsol": 0.68}, {"member": "bare W(110)", "note": "4f7/2 of surface W bonded to 10 W, and to F of the species; the mean of 2 at -0.05 and 1 at 0.45 in r²SCAN; its sort is unchecked against measurements", "r²SCAN": 0.12, "RPBE": 0.11, "PBEsol": 0.12}], "agreement": {"margin": 0.1, "all methods": {"on_each_member's_sign": {"agree": 4, "disagree": 0}, "on_each_pair's_order": {"agree": 3, "disagree": 0, "too_close_to_tell": 3}}, "RPBE against r²SCAN": {"on_each_member's_sign": {"agree": 4, "disagree": 0}, "on_each_pair's_order": {"agree": 3, "disagree": 0, "too_close_to_tell": 3}, "mean_difference": -0.0125, "mean_absolute_difference_as_percent_of_the_mean_size": 10.6, "mean_absolute_difference_in_changes_between_members_as_percent_of_their_mean_size": 15.3}, "PBEsol against r²SCAN": {"on_each_member's_sign": {"agree": 4, "disagree": 0}, "on_each_pair's_order": {"agree": 3, "disagree": 0, "too_close_to_tell": 3}, "mean_difference": -0.0125, "mean_absolute_difference_as_percent_of_the_mean_size": 8.9, "mean_absolute_difference_in_changes_between_members_as_percent_of_their_mean_size": 15.3}}}]}